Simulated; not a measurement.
{"what": "One Ar atom of 25 eV hits bare Al(100), along the normal, as an ion from a plasma would", "aimed_at": "a point 0.1 Å from the highest Al atom", "series": "Other records change one of the energy, the projectile, the angle, the aim and the surface.", "method": "Born–Oppenheimer dynamics on r²SCAN forces from plane-wave PAW DFT in VASP, at a cutoff of 400 eV, with the PAW files Al_GW and Ar_GW, the Γ point, Gaussian smearing of 0.2 eV and no dipole correction. Our script moved the atoms by velocity Verlet, with a varying time step. The slab was relaxed in r²SCAN, to forces of 0.03 eV/Å, and starts at rest, with no thermal or zero-point motion. The Ar arrives as a neutral atom with 25 eV far from the surface, and stands for an ion that has been neutralised on its way in. The atoms at the slab's back are on weak springs, with friction and a mass of at least 16 daltons, so that they take up the shock as a deep solid would. Atoms over 5.4 Å to the side of the first contact have a weaker friction, which takes up what would have spread sideways, unless the projectile has touched them or they're off their sites. Spin-polarised states are tried as atoms come loose, but only for H and for those with two or more unpaired electrons when free, and not always for fast ones, which can be taken out from 1 Å beyond a bond's length. If a trial's state is lower, and the atom or group that gains the moment is loose, that gets the difference back as motion, having been pulled back by too high a state. Otherwise the difference is lost. Whatever comes clear of the slab is taken out of the cell, and its energy is corrected for the rest of its way by calculating it and the slab apart. The run ends 60 fs after the last atom had 1 eV or was on its way out, or at a limit of time or steps. It goes on for up to 510 fs after the hardest collision while a halogen, or a projectile heavier than He, is driven in and most of the energy is potential, since it may then rebound. If a bond has changed, an atom other than H is over 2 Å from its place, or the slab has gained or lost an atom, it's then relaxed with its back held, which is a sudden quench.", "surface": "The slab was cut from the bulk crystal, with 5 atomic layers. The lowest 2 are held at the bulk's places. For this impact it was repeated sideways, to 1.44 times the area. The cell is Al₁₁₅, over 183 Å², and 8.0 Å thick. Here only 23 atoms count as its back, and the rest are free.", "known_errors": "This is one trajectory, and no yield or mean. The first collision changes smoothly with the aim and the energy, but what leaves and what damage stays can change wholly with a shift of a few tenths of an Å, as a real surface's vibrations would bring. The surface is undamaged, where one under a plasma is soon disordered. The electrons stay in their ground state, so an ion's neutralisation energy and any heating of the electrons are left out. The usual cells' sizes and frictions were tested with the learned potential NEP89 and a ZBL repulsion, on 780 impacts of Ar at 25 to 75 eV on 13 surfaces, against cells of about 800 to 1,500 atoms, which for the amorphous ones were wider but no deeper. The projectile's fate was the same in 97%, and the energy that it kept differed by a mean 0.4% of the impact's. Where either cell lost an atom off its top, both lost as many in about 70%. The counts of broken bonds differed by 28% of their mean. In r²SCAN this method passed our check against measured scattering and trapping of noble gases on Pt and W, which doesn't test damage or sputtering. For Xe of 4 to 14 eV on Pt(111), the 89 of 96 trajectories that left at the measured angles lost a mean 47% of their energy, against 53% measured at 800 K (Rettner, Barker and Bethune, Phys. Rev. Lett. 67, 2183 (1991), read off a later replot). Their mean error was 11% of the loss, and 34% of its larger changes, of which 94% had the right sign. That met the mark that we had set beforehand. Of He atoms of 8, 15 and 25 eV on W(100), in a narrower cell of 64 atoms with the c(2×2) reconstruction, 0 of 32, 4 of 32, 9 of 32 weren't reflected, which a thin slab and a short run overstate, against 1%, 6%, 20% measured (van Gorkum and Kornelsen, Radiat. Eff. 52, 25 (1980)). That met the mark that we had set beforehand.", "depths": "Depths count down from the host's top, which is the highest atom of its own elements in the slab at rest, outside any loose molecule, and are negative above that. Bonds are judged by distance.", "first_atoms_near_the_line_of_flight_in_r²SCAN": [{"atom": "Al", "depth_Å": 0.0, "off_the_line_by_Å": 0.1, "bonded_to": "8 Al", "its_shortest_bond_Å": 2.82, "Bader_charge_e": 0.03}, {"atom": "Al", "depth_Å": 2.11, "off_the_line_by_Å": 1.9, "bonded_to": "12 Al", "its_shortest_bond_Å": 2.82, "Bader_charge_e": -0.04}, {"atom": "Al", "depth_Å": 2.11, "off_the_line_by_Å": 1.95, "bonded_to": "12 Al", "its_shortest_bond_Å": 2.82, "Bader_charge_e": -0.04}, {"atom": "Al", "depth_Å": 4.22, "off_the_line_by_Å": 0.1, "bonded_to": "12 Al", "its_shortest_bond_Å": 2.82, "Bader_charge_e": 0.03}], "outcome_in_r²SCAN": "The Ar is reflected, and keeps 1.47 eV (5.9% of its energy). Nothing else leaves within 346 fs. Once relaxed, atoms of the slab that have moved by over 1 Å: 3 Al (the deepest began 2.1 Å beneath the host's top), of which 1 took a like atom's place. The furthest move is 3.03 Å. Bonds between its remaining atoms that are broken: 11 Al–Al. New ones: 7 Al–Al (2.77 to 2.87 Å).", "the_trajectory_in_r²SCAN": {"fs": 346, "steps": 130, "the_projectile's_greatest_depth_Å": -0.41, "its_closest_approaches_Å": {"Al": 1.51}, "what_came_clear": [{"what": "Ar", "through": "the top", "clear_after_fs": 288, "kinetic_energy_far_away_eV": 1.47, "degrees_from_the_normal": 6, "turned_by_degrees": 174, "cost_of_the_rest_of_its_way_when_taken_out_eV": 0.04}], "greatest_kinetic_energy_of_one_of_the_slab's_atoms_eV": {"Al": {"in_the_trajectory": 18.41, "from_a_head-on_collision_of_two_free_atoms": 24.06}}, "where_the_energy_is_at_the_end_eV": {"the_motion_of_all_that_left": 1.47, "the_motion_of_all_that_stayed": 2.97, "potential_energy": 4.59, "taken_up_by_friction": 15.85, "lost_by_the_total's_error": 0.13}, "some_steps": {"columns": ["fs", "the projectile's depth, Å", "its kinetic energy, eV", "its nearest atom, Å", "the slab's kinetic energy, eV", "the potential energy, eV"], "rows": [[1.2, -3.87, 25.02, "Al 3.87", 0.0, -0.02], [7.1, -3.22, 24.95, "Al 3.22", 0.0, 0.05], [13.0, -2.57, 24.43, "Al 2.58", 0.0, 0.53], [19.1, -1.92, 22.32, "Al 1.95", 0.07, 2.55], [26.0, -1.3, 8.73, "Al 1.51", 5.34, 11.01], [27.5, -1.22, 5.45, "Al 1.53", 9.21, 10.37], [63.2, -0.61, 0.19, "Al 2.95", 17.14, 7.57], [105.3, -0.41, 0.01, "Al 3.14", 6.37, 13.05], [147.7, -0.59, 0.22, "Al 3.28", 4.75, 11.3], [190.6, -1.17, 0.75, "Al 3.30", 5.02, 8.06], [245.1, -2.44, 1.45, "Al 3.57", 3.34, 6.82], [268.5, -3.06, 1.51, "Al 3.91", 3.7, 5.65], [311.4, null, null, null, 2.94, 5.35]]}}, "the_hardest_collision": {"about": "The step with the greatest force on the projectile, before anything had left. Its potential energy counts from the slab at rest and the projectile far away, and is a single point in each method on r²SCAN's structures. ", "fs": 26.0, "depth_Å": -1.3, "nearest_atom": "Al", "distance_Å": 1.51, "r²SCAN_force_eV_per_Å": 40.3, "the_projectile's_kinetic_energy_eV": 8.73, "potential_energy_eV": {"r²SCAN": 11.01, "r²SCAN+rVV10": 10.87, "PBEsol": 10.72, "RPBE": 11.61}, "the_methods'_spread": "0.89 eV, which is 4% of the impact's energy", "potential_energy_in_tests_eV": {"r²SCAN with a cutoff of 600 eV": 11.0}}, "afterwards": {"about": "The slab was relaxed in r²SCAN to forces of 0.04 eV/Å, which can leave a few tenths of an eV of strain. The lasting energy is that of this slab, and of each atom or group that was taken out, relaxed and at rest, over the untouched slab's and the free projectile's. The other methods' are single points on r²SCAN's structures. One k-point couples the damage to its periodic images, so each method's value includes +0.18 eV, by which a shifted 2×2 mesh changes r²SCAN's on the same structures.", "lasting_energy_eV (negative is downhill)": {"r²SCAN": 1.04, "r²SCAN+rVV10": 1.06, "PBEsol": 1.19, "RPBE": 1.2}, "methods_on_its_sign": "they agree", "starting_places_with_no_like_atom_within_1_Å": "2 Al", "the_furthest_moves_of_over_1_Å": ["Al from -0.09 -0.03 0.00 to -1.43 -1.57 -2.23", "Al from -1.50 -1.45 -2.11 to -1.86 -0.96 0.32", "Al from -2.91 -0.04 0.00 to -3.67 0.86 0.51"]}, "starting_structure": {"about": "36 atoms at and beneath the first contact, relaxed in r²SCAN. All places are in Cartesian Å, with x and y from the aim, and z from the host's top. The line of flight crosses x = y = 0 at z = 0.00.", "cell": [[-11.281, 8.461, 0.0], [-2.82, -14.101, 0.0], [0.0, 0.0, 22.0]], "atoms": ["Al -0.09 -0.03 0.00", "Al 2.73 -0.04 0.00", "Al -0.09 2.79 0.00", "Al -0.09 -2.85 0.00", "Al -2.91 -0.04 0.00", "Al 2.73 2.79 0.00", "Al 2.73 -2.86 0.00", "Al -2.91 2.78 0.00", "Al -2.91 -2.86 0.00", "Al 5.55 -0.03 0.00", "Al -0.09 5.61 0.00", "Al -0.09 -5.67 0.00", "Al -5.73 -0.03 0.00", "Al 5.55 2.79 0.00", "Al 2.73 5.61 0.00", "Al 1.32 1.38 -2.11", "Al 1.32 -1.44 -2.11", "Al -1.50 1.37 -2.11", "Al -1.50 -1.45 -2.11", "Al 4.14 1.37 -2.11", "Al 4.14 -1.45 -2.11", "Al 1.32 4.20 -2.11", "Al -1.50 4.20 -2.11", "Al 1.32 -4.27 -2.11", "Al -1.50 -4.26 -2.11", "Al -4.32 1.38 -2.11", "Al -4.32 -1.45 -2.11", "Al -0.09 -0.03 -4.22", "Al 2.73 -0.04 -4.22", "Al -0.09 2.79 -4.22", "Al -0.09 -2.86 -4.22", "Al -2.91 -0.04 -4.22", "Al 2.73 2.79 -4.22", "Al 2.73 -2.86 -4.22", "Al -2.91 2.79 -4.22", "Al -2.91 -2.86 -4.22"]}, "run_times": ["r²SCAN relaxation in VASP (115 atoms): 737 s on 32 vCPUs (AMD EPYC).", "single points of a free atom or molecule in VASP, in several spin states (r²SCAN), 2 runs (1 atoms): 32 to 34 s each on 16 vCPUs (AMD EPYC, Intel Xeon).", "a leg of a r²SCAN trajectory in VASP (116 atoms): 4,056 s on 32 vCPUs (AMD EPYC).", "r²SCAN relaxation in VASP, after an impact (115 atoms): 1,049 s on 32 vCPUs (Intel Xeon).", "single points in VASP (r²SCAN, r²SCAN+rVV10, PBEsol, RPBE), 3 runs (115 to 116 atoms): 261 to 322 s each on 32 vCPUs (AMD EPYC, Intel Xeon).", "single points of a free atom or molecule in VASP, in several spin states (r²SCAN, r²SCAN+rVV10, PBEsol, RPBE) (1 atoms): 54 s on 16 vCPUs (AMD EPYC).", "single point in VASP (r²SCAN), 4 runs (115 to 116 atoms): 352 to 559 s each on 32 vCPUs (AMD EPYC, Intel Xeon).", "r²SCAN single point in VASP, with Bader's charges by critic2 (115 atoms): 259 s on 32 vCPUs (Intel Xeon)."]}